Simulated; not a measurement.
{"formula": "PuSeBr", "space_group": "Pmmn", "property": "band gap", "method": {"name": "HSE06, without phonons or spin–orbit coupling", "program": "dft", "known_error": "We have no test on such magnets, and in our tests on four magnetic dioxides of actinides HSE06 missed the measured gap by 0.3 eV on average."}, "notes": ["Whether the gap is direct is judged in the zone of the magnetic cell, which is twice as large as the crystal's primitive cell and folds its bands.", "Spin–orbit coupling, which is left out, splits a partly filled f shell, and may change this gap markedly.", "The remaining notes are on the crystal's structure and ground state.", "A partly filled 5f shell has several states in r²SCAN, and a calculation can end in one that is up to 0.1 eV per atom above the lowest, with another gap and another ranking of the magnetic orders.", "r²SCAN puts the filled 5f levels of plutonium too high and the empty ones too low, so the real gap may be much wider than r²SCAN's.", "r²SCAN+rVV10 can choose the wrong magnetic order, or give one to a crystal that really has none."], "caution": "The crystal's structure or ground state is in some doubt; see the notes after the results.", "values": {"band_gap_eV": 2.31, "gap_type": "indirect", "least_direct_gap_eV": 2.58, "band_gap_with_spin_orbit_eV": null}, "structure": {"origin_choice": 2, "cell": {"a": 4.315, "b": 5.72, "c": 7.829}, "sites": [["Pu", "2a", 0.25, 0.25, 0.1614], ["Se", "2b", 0.25, 0.75, 0.0905], ["Br", "2b", 0.25, 0.75, 0.5931]], "relaxed_in": "r²SCAN+rVV10", "starting_structure": "a calculated one from the Alexandria database"}, "ground_state": {"method": "r²SCAN+rVV10", "program": "dft", "energy_above_hull_meV_per_atom": 50, "band_gap_eV": 0.73, "band_gap_with_spin_orbit_eV": 0.65, "magnetic_order": "antiferromagnetic"}, "notes_on_the_results": {"notes": ["HSE06 with spin–orbit coupling isn't set up here for magnets. The change that the coupling makes in r²SCAN+rVV10 would leave a gap of 2.23 eV, but what it does to this partly filled shell there needn't hold in HSE06.", "The remaining notes are on the crystal's structure and ground state.", "The ground state's moments on plutonium are the spins alone, without the orbital moments that spin–orbit coupling brings. The real moments on plutonium, and their order, may be quite different, or they may vanish."]}, "run_times": {"this_property": ["HSE06 single point with band energies, 2 runs (12 atoms, 18 k-points, bands at 9 k-points, spin-polarised): 8.6 to 12 min each on 16 vCPUs (Intel Xeon).", "PBEsol+U single point, 2 runs (12 atoms, 8 k-points, spin-polarised): 16 to 31 s each on 4 vCPUs (Intel Xeon).", "PBEsol+U search for the lowest filling of the orbitals (12 atoms, 8 k-points, spin-polarised, light settings): 1.8 min on 4 vCPUs (Intel Xeon).", "Together these used 5.7 vCPU-hours."]}}